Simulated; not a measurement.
{"formula": "Ba8SrCa2", "space_group": "C2/m", "property": "plasma frequency and Fermi velocity", "method": {"name": "r²SCAN", "program": "The DFT code and BoltzTraP2 26.3.1", "known_error": "In our tests on 28 metals, its plasma frequencies missed the measured ones by 13% in the median and were mostly too high, most of all in the magnets Fe and FeSn, at 1.7 and 2.6 times the measured."}, "notes": ["BoltzTraP2 interpolated the bands from 5707 irreducible k-points. The sums over the Fermi surface are at 300 K, without spin–orbit coupling. The plasma frequency is Drude's, unscreened. All electrons are taken to have one mean free path λ, which isn't calculated. Correlations that make electrons heavier are left out.", "These are the figures of the magnetic order that is given, and can change much with that order."], "caution": "The crystal's structure or ground state is in some doubt; see the notes after the results.", "structure": {"cell": {"a": 26.018, "b": 4.813, "c": 11.261, "beta": 105.02}, "sites": [["Ba", "4i", 0.1077, 0, 0.4675], ["Ba", "4i", 0.186, 0, 0.8797], ["Ba", "4i", 0.3613, 0, 0.8299], ["Ba", "4i", 0.4618, 0, 0.2826], ["Sr", "2a", 0, 0, 0], ["Ca", "4i", 0.2597, 0, 0.3735]], "relaxed_in": "r²SCAN", "starting_structure": "a calculated one from the Alexandria database"}, "values": {"plasma_frequency_eV": 1.17, "rms_fermi_velocity_1e5_m_per_s": 2.17, "resistivity_times_mean_free_path_1e-16_ohm_m2": 86.2, "lowest_plasma_frequency_eV": 0.95, "highest_plasma_frequency_eV": 1.31, "resistivity_times_mean_free_path_along_best_axis_1e-16_ohm_m2": 74.1, "resistivity_times_mean_free_path_along_worst_axis_1e-16_ohm_m2": 124}, "ground_state": {"method": "r²SCAN", "program": "dft", "energy_above_hull_meV_per_atom": 4, "magnetic_order": "ferrimagnetic"}, "notes_on_the_results": {"notes": ["The plasma frequency is 1.31 eV along b, 1.22 at 23° from [10−1] and 0.95 at 21° from [101], with a root mean square of 1.17.", "The resistivity times λ is 74.1 × 10⁻¹⁶ Ω m² along b, 75.5 at 23° from [10−1] and 124 at 21° from [101], with a harmonic mean of 86.2.", "The mean plasma frequency is 0.88 eV for the majority spin and 0.78 eV for the minority spin, which add in squares. In these sums the two spins have 0.33 and 0.36 states per eV and atom, with root-mean-square velocities of 2.36 and 1.99 × 10⁵ m/s. With one relaxation time, the current's spin polarisation is 12%, in favour of the majority spin.", "The remaining notes are on the crystal's structure and ground state.", "DFT often gives a metal weak moments that the real one lacks, so this one's may not be real."]}, "run_times": {"this_property": ["r²SCAN single point with band energies, 17 runs (11 atoms, 150 k-points, spin-polarised): from 98 s (bands at 39 k-points) to 4.3 min (bands at 951 k-points) on 16 vCPUs (AMD EPYC), summing to 55 min.", "BoltzTraP2, band interpolation and Boltzmann transport, 5 runs (11 atoms): from 3 s (19 bands, 39 irreducible k-points) to 25 s (21 bands, 1,990 irreducible k-points) on 4 vCPUs (AMD EPYC), summing to 41 s.", "BoltzTraP2, band interpolation and Boltzmann transport (11 atoms, 20 bands, 5,707 irreducible k-points): 1.8 min on 32 vCPUs (AMD EPYC).", "Together these used 16 vCPU-hours."]}}